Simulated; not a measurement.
{"formula": "SmBiW2O9", "space_group": "Pnma", "property": "refractive index and optical absorption", "method": {"name": "r²SCAN by independent particles, moved to HSE06's gap, without excitons, local fields, phonons or spin–orbit coupling", "program": "our DFT code", "known_error": "We have no test with 4f electrons held in the core, and in our tests on 54 other crystals with direct gaps over 1.2 eV, it missed the refractive index measured below the gap by 3% on average."}, "notes": ["If p, d or f levels of Bi and W form a band edge, spin–orbit coupling mixes them, which can brighten a weak or forbidden transition, though not one that parity forbids, and can shrink the spread between polarisations. The 4f electrons of Sm are held in the core, so every transition from or to them is missing, and the real crystal can absorb light below these onsets.", "The onsets share the error of HSE06's gap. In our tests on 35 oxides of early transition metals to which it gave over 4 eV, HSE06's gap was always wider than the measured one, mostly an edge of absorption, by 1.0 eV on average.", "Coordinates of k are in the reciprocal axes of the conventional cell.", "The remaining notes are on the crystal's structure and ground state.", "Sm is calculated as trivalent, with its 4f electrons held in the core, so their moment and levels are left out. Its PAW file is pslibrary's, regenerated with an added f projector that was set by agreement with VASP.", "Sm's empty 4f level may really lie below the conduction band, and narrow the gap.", "The gap in r²SCAN is usually too narrow, unless a real 4f level lies inside it.", "With spin–orbit coupling a gap in r²SCAN is usually too narrow, so it needn't be nearer the real one than the gap without.", "The ground state's values with spin–orbit coupling are our DFT code's without it, plus the changes that VASP finds in r²SCAN, since our DFT code can't add it with our PAW files that hold 4f electrons in the core."], "caution": "Some of these results are doubtful; see the notes after them.", "values": {"refractive_index_at_long_wavelengths": 2.14, "electronic_permittivity": 4.57, "refractive_index_at_589_nm": 2.2, "refractive_index_at_589_nm_by_polarisation": {"along a": 2.16, "along b": 2.26, "along c": 2.17}, "birefringence_at_long_wavelengths": 0.086, "birefringence_at_589_nm": 0.099, "abbe_number": 27, "onset_of_direct_absorption_at_1_per_μm_eV": 4.52, "onset_above_band_gap_eV": 0.12, "onset_of_direct_absorption_at_10_per_μm_eV": 5.02, "direct_absorption_at_589_nm_per_μm": 0, "efficiency_of_an_ideal_solar_cell_0.5_μm_thick_by_direct_absorption_percent": 0.0}, "structure": {"cell": {"a": 32.444, "b": 5.67, "c": 4.005}, "sites": [["Sm", "4c", 0.167, 0.25, 0.2313], ["Bi", "4c", 0.0273, 0.25, 0.8032], ["W", "4c", 0.2938, 0.25, 0.2962], ["W", "4c", 0.422, 0.25, 0.7955], ["O", "4c", 0.24, 0.25, 0.2226], ["O", "4c", 0.2978, 0.25, 0.7402], ["O", "4c", 0.4277, 0.25, 0.2397], ["O", "8d", 0.0284, 0.5228, 0.2332], ["O", "8d", 0.1114, 0.5041, 0.2325], ["O", "8d", 0.1789, 0.0237, 0.7271]], "relaxed_in": "r²SCAN", "starting_structure": "a measured one from the Crystallography Open Database"}, "ground_state": {"method": "r²SCAN", "program": "our DFT code", "energy_above_hull_meV_per_atom": 4, "magnetic_order_without_4f_moments": "none"}, "notes_on_the_results": {"notes": ["Every transition is moved up by 0.85 eV, which makes the least direct gap 4.52 eV, as in HSE06. The band gap in HSE06 is 4.40 eV, and without phonons nothing is absorbed between the two.", "The transition across r²SCAN's least direct gap, at a point near k = (0, 0, 0.44), is weak: its Kane energy 2|p|²/m is 0.48 eV, as a mean over polarisations (0.00 along a, 0.00 along b and 1.4 along c). Several states lie at each end, and the Kane energy is summed over those at one end. The first transition at that point whose mean Kane energy is 1 eV or more lies 0.31 eV higher.", "Some polarisation reaches 1 per μm at 4.52 eV, and at 4.78 eV all of them do, a spread of 0.26 eV. By axis, it is first reached at 4.78 eV along a, 4.60 eV along b and 4.52 eV along c.", "Up to 12 eV, the mean ε₂, smoothed by 0.1 eV, has peaks of 8.7 at 6.3 eV and 5.3 at 8.4 eV.", "Spin–orbit coupling, which is left out, narrows the least direct gap by an estimated 0.21 eV, and may move the onsets by as much.", "The remaining notes are on the crystal's structure and ground state.", "The ground state's band edges weren't searched for again with spin–orbit coupling, so its gap with that may be too wide."]}, "run_times": {"this_property": ["Our DFT code, HSE06 single point with band energies (52 atoms, 18 k-points, bands at 11 k-points): 27 min on 32 vCPUs (Intel Xeon).", "Our DFT code, r²SCAN single point with independent-particle optics, 2 runs (52 atoms, 35 k-points): 45 s (1 k-point for the optics, 150 empty bands) and 8.5 min (216 empty bands, k·p interpolation between the k-points) on 16 vCPUs (AMD EPYC).", "Together these used 17 vCPU-hours."]}}